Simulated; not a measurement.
{"formula": "ScZrAu", "space_group": "Cmcm", "property": "magnetic moments under pressure", "method": {"name": "r²SCAN, from cells of slightly less and more volume with the shape and atoms relaxed, at 0 K", "program": "dft", "known_error": "In our tests of r²SCAN on three strongly magnetic metals, the net moment's fall with pressure was within 12% of the measured one in two of them, but three times too small in YFe₂, and in 29 crystals whose d ln m/d ln V was 1 or more, another meta-GGA found no magnetic order in half, and typically differed by a factor of two in the rest."}, "notes": ["The values leave out spin–orbit coupling."], "caution": "Some of these results are doubtful; see the notes after them.", "structure": {"cell": {"a": 3.433, "b": 15.327, "c": 4.756}, "sites": [["Sc", "4c", 0, 0.0783, 0.25], ["Zr", "4c", 0, 0.7641, 0.25], ["Au", "4c", 0, 0.414, 0.25]], "relaxed_in": "r²SCAN", "starting_structure": "a calculated one from the Alexandria database"}, "values": {"log_moment_slope_with_log_volume": 3.54, "hydrostatic_bulk_modulus_GPa": 95.6}, "ground_state": {"method": "r²SCAN", "program": "dft", "energy_above_hull_meV_per_atom": 97, "magnetic_order": "antiferromagnetic", "kind_of_order_is_decided_in_this_method": false}, "notes_on_the_results": {"notes": ["With 2% less and more volume (steps of 0.02 in ln V), and the shape and atoms relaxed, in the same magnetic order, the pressure changes by +1.99 and −1.83 GPa, which is a bulk modulus of 95.6 GPa. Each 1% of volume changes a by 0.43%, b by 0.28% and c by 0.30%.", "The integral of the spin density's size, which is 0.13 μB per atom, changes by −7.11% when squeezed and by +7.07% when stretched, so d ln m/d ln V is 3.54.", "Its elastic constants didn't settle whether the structure is mechanically stable, and these results are for it with its symmetry kept.", "The remaining notes are on the crystal's structure and ground state.", "The magnetic order is undecided, since the lowest states are too close to rank with confidence. DFT often gives a metal weak moments that the real one lacks, so this one's may not be real."]}, "run_times": {"this_property": ["r²SCAN relaxation in a fixed cell, 6 runs (12 atoms, 378 k-points, spin-polarised): from 57 s (2 steps) to 92 s (4 steps) on 16 vCPUs (Intel Xeon), summing to 7.1 min."]}}